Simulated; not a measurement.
{"formula": "Sn2P2Se6", "space_group": "P2_1/c", "property": "the band gap in LAK, TASK, mTASK or HLE17, semilocal stand-ins for a hybrid", "method": {"name": "a meta-GGA made for gaps, starting from the crystal as relaxed in r²SCAN+rVV10", "program": "VASP 6.6.1", "settings": {"functional": "TASK"}, "run_in": "TASK", "in_general": "Each meta-GGA is self-consistent on the ground state's structure and magnetic order, without spin–orbit coupling. Against measured gaps, our mean signed errors for s–p semiconductors and for insulators over 4.5 eV were: TASK +0.1 and −0.5 eV, mTASK +0.4 and +0.5, LAK −0.2 and −2.4, HLE17 −0.3 and −1.7, and r²SCAN −0.6 and −2.5. All were low for oxides with empty d shells, and TASK averaged −0.7 in oxides and fluorides. VASP gives the levels, and our own scripts find the band edges. Any check in GPAW calls Libxc through a wrapper of our own for LAK and HLE17, and makes some of its PAW files afresh."}, "values": {"band_gap_in_TASK_in_eV": 1.88, "excess_of_the_least_direct_gap_over_the_band_gap_in_TASK_in_eV": 0.14}, "structure": {"cell": {"a": 6.852, "b": 7.673, "c": 11.909, "beta": 124.36}, "sites": [["Sn", "4e", 0.2482, 0.128, 0.2891], ["P", "4e", 0.1224, 0.6062, 0.0673], ["Se", "4e", 0.1048, 0.1881, 0.9412], ["Se", "4e", 0.2912, 0.6985, 0.9646], ["Se", "4e", 0.3783, 0.0065, 0.7669]], "relaxed_in": "r²SCAN+rVV10", "starting_structure": "a measured one from the Crystallography Open Database"}, "notes_on_the_results": {"notes": ["Band gap in TASK, by VASP, on the structure that r²SCAN+rVV10 gave: 1.88 eV, indirect, from a point near k = (0, 0.3, 0) to a point near k = (0.45, 0.03, −0.82). The least direct gap is 2.02 eV, at a point near k = (0.45, 0, −0.77). Here k is in the reciprocal axes of the conventional cell.", "Band gap in r²SCAN+rVV10 itself, by our DFT code in the ground state: 1.36 eV, indirect, from a point near k = (0, 0.3, 0) to a point near k = (0.42, 0.03, −0.76)."]}, "run_times": {"this_calculation": ["VASP, TASK ground state and band-edge search (20 atoms, 24 k-points): 12 min on 16 vCPUs (Intel Xeon)."]}}